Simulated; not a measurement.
{"formula": "CrMn2Ru", "space_group": "Fm-3m", "property": "Mössbauer parameters", "of": {"nucleus": "99Ru"}, "method": {"name": "r²SCAN", "program": "dft", "known_error": "In our tests its isomer shifts missed 11 measured ones by 0.06 mm/s on average, of a range of 1.9."}, "notes": ["The parameters are for atoms at rest. Velocities are for the γ ray of 89.4 keV.", "The hyperfine field rests on the calculated magnetic order, leaves out its orbital and dipolar parts, which can be as large, and isn't given as a value. In our tests on two oxides, with parallel spins, it was 0.9 and 2.9 times the measured one.", "The isomer shift is against Ru metal, from the density at the nucleus by a straight line that is fitted to the measured shifts of 11 sites. Four of those are complex ions, which we calculated in salts of our own choice.", "The remaining notes are on the crystal's structure and ground state.", "r²SCAN can give a metal moments that are too large, or that the real one lacks, and can choose the wrong order.", "r²SCAN's large moments on Mn made several metals' volumes over 5% too large in our tests."], "values": {"sites": {"Ru": {"isomer_shift_mm_per_s": -0.18, "quadrupole_coupling_mm_per_s": 0, "contact_hyperfine_field_T": null}}}, "structure": {"cell": {"a": 6.037}, "sites": [["Cr", "4a", 0, 0, 0], ["Mn", "8c", 0.25, 0.25, 0.25], ["Ru", "4b", 0.5, 0.5, 0.5]], "relaxed_in": "r²SCAN", "starting_structure": "a calculated one from the Alexandria database"}, "ground_state": {"method": "r²SCAN", "program": "dft", "energy_above_hull_meV_per_atom": 0, "magnetic_order": "ferrimagnetic"}, "notes_on_the_results": {"notes": ["At Ru the calculation gives a contact hyperfine field of −40.1 T, counted as positive along the crystal's net spin moment.", "By Löwdin's projections, Ru's d orbitals hold 7.66 electrons. These counts move charge from anions to cations, so they compare only between sites with like neighbours, and to about 0.03 electron."]}, "run_times": {"this_property": ["r²SCAN single point with electric field gradients (4 atoms, 26×26×26 k-mesh, spin-polarised): 26 s on 16 vCPUs (AMD EPYC).", "r²SCAN single point with electric field gradients (4 atoms, 19×19×19 k-mesh, spin-polarised): 50 s on 4 vCPUs (AMD EPYC).", "r²SCAN single point (4 atoms, 16×16×16 k-mesh, spin-polarised): 38 s on 4 vCPUs (AMD EPYC).", "Together these used 13 vCPU-minutes."]}}